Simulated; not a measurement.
{"formula": "V6CrRh", "space_group": "Cmmm", "property": "plasma frequency and Fermi velocity", "method": {"name": "r²SCAN", "program": "The DFT code and BoltzTraP2 26.3.1", "known_error": "In our tests on 28 metals, its plasma frequencies missed the measured ones by 13% in the median and were mostly too high, most of all in the magnets Fe and FeSn, at 1.7 and 2.6 times the measured."}, "notes": ["BoltzTraP2 interpolated the bands from 16490 irreducible k-points. The sums over the Fermi surface are at 300 K, without spin–orbit coupling, averaged over magnetic domains. The plasma frequency is Drude's, unscreened. All electrons are taken to have one mean free path λ, which isn't calculated. Correlations that make electrons heavier are left out.", "These are the figures of the magnetic order that is given, and can change much with that order.", "The remaining notes are on the crystal's structure and ground state.", "r²SCAN puts the magnetic metals Cr, Fe and Co too low in energy beside many of their compounds, so one that has been made can seem unstable, most of all where that element is among its competing phases."], "caution": "The crystal's structure or ground state is in some doubt; see the notes after the results.", "structure": {"cell": {"a": 5.921, "b": 8.476, "c": 4.133}, "sites": [["V", "4e", 0.25, 0.25, 0], ["V", "4h", 0.2381, 0, 0.5], ["V", "4j", 0, 0.2487, 0.5], ["Cr", "2a", 0, 0, 0], ["Rh", "2b", 0.5, 0, 0]], "relaxed_in": "r²SCAN", "starting_structure": "a calculated one from the Alexandria database"}, "values": {"plasma_frequency_eV": 4.02, "rms_fermi_velocity_1e5_m_per_s": 3.45, "resistivity_times_mean_free_path_1e-16_ohm_m2": 11.6, "lowest_plasma_frequency_eV": 3.85, "highest_plasma_frequency_eV": 4.15, "resistivity_times_mean_free_path_along_best_axis_1e-16_ohm_m2": 10.9, "resistivity_times_mean_free_path_along_worst_axis_1e-16_ohm_m2": 12.2}, "ground_state": {"method": "r²SCAN", "program": "dft", "energy_above_hull_meV_per_atom": 23, "magnetic_order": "antiferromagnetic", "kind_of_order_is_decided_in_this_method": false}, "notes_on_the_results": {"notes": ["The plasma frequency is 4.15 eV along b, 4.06 along a and 3.85 along c, with a root mean square of 4.02. On their own k-mesh, these sums have 0.68 states per eV and atom at the Fermi level.", "The resistivity times λ is 10.9 × 10⁻¹⁶ Ω m² along b, 11.8 along c and 12.2 along a, with a harmonic mean of 11.6.", "The remaining notes are on the crystal's structure and ground state.", "The magnetic order is undecided, since the lowest states are too close to rank with confidence. Only some starts reach its moments, and DFT often gives such a metal moments that the real one lacks, so this one's may not be real.", "In its magnetic order, a distortion strains the crystal by up to 0.6%, which is averaged out in the structure that is given."]}, "run_times": {"this_property": ["r²SCAN single point with band energies, 68 runs (16 atoms, 432 k-points, spin-polarised): from 64 s (bands at 110 k-points) to 2.2 min (bands at 423 k-points) on 16 vCPUs (AMD EPYC), summing to 2.0 h.", "BoltzTraP2, band interpolation and Boltzmann transport, 4 runs (16 atoms): from 7 s (28 bands, 110 irreducible k-points) to 31 s (26 bands, 2,066 irreducible k-points) on 4 vCPUs (AMD EPYC), summing to 56 s.", "BoltzTraP2, band interpolation and Boltzmann transport, 2 runs (16 atoms, 28 bands): 1.8 min (6,104 irreducible k-points) and 18 min (16,490 irreducible k-points) on 32 vCPUs.", "Together these used 42 vCPU-hours."]}}